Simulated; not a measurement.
{"formula": "PbTe", "space_group": "I4/mmm", "property": "one free layer's structure and bands, and the energy to peel it off the crystal", "method": {"name": "r²SCAN+rVV10, with HSE06 for the gap that is marked so", "program": "dft", "known_error": "In our tests its exfoliation energies lay within the wide scatter of measurements for three crystals and 35% under the one measurement for a fourth, the gaps of 11 monolayers were on average a fifth narrower than tunnelling spectra give on a substrate (which itself narrows them), and the ionisation energies of three dichalcogenides were within 0.15 eV of the usual values on a substrate, so that with the narrow gaps their affinities came out 0.4 to 0.6 eV too large, while wide-gap BN's ionisation energy was 1.5 eV too small. Those tests were all without HSE06."}, "notes": ["The layer's other figures leave out spin–orbit coupling.", "The shortest contact between the crystal's layers is Te–Te.", "The layer was relaxed with about 14 Å of vacuum between its images, keeping its symmetry, and wasn't tested for distortions or unstable vibrations. Its cell is converged to about 0.3% by its stress, with any steps made between relaxations in fixed cells.", "The space group and the ground state are the bulk crystal's, as are the sizes of the errors in the later notes, though their warnings about the method hold for the layer too.", "The remaining notes are on the crystal's structure and ground state.", "Without spin–orbit coupling, the gap in r²SCAN+rVV10 of a compound of Pb, Bi or Po can be far wider than the real one, as it is in PbTe and Bi₂Te₃.", "With spin–orbit coupling a gap in r²SCAN+rVV10 is usually too narrow, so it needn't be nearer the real one than the gap without."], "caution": "Some of these results are doubtful; see the notes after them.", "values": {"exfoliation_energy_meV_per_Å2": 15.0, "exfoliation_energy_meV_per_atom": 80, "exfoliation_energy_from_a_better_stacking_meV_per_Å2": 29.5, "layer_band_gap_eV": 1.51, "layer_gap_is_direct": true, "layer_valence_top_at": "a point 0.8 of the way from Γ to X", "layer_conduction_bottom_at": "a point 0.8 of the way from Γ to X", "layer_band_gap_hse06_eV": 1.68, "layer_band_gap_with_spin_orbit_eV": 0.76, "layer_ionisation_energy_eV": 4.67, "layer_electron_affinity_eV": 3.15, "layer_magnetic_order": "none", "layer_thickness_between_outermost_nuclei_Å": 3.26, "layer_strain_when_freed_percent": -0.3, "layer_spacing_in_the_crystal_Å": 6.83, "shortest_contact_between_layers_Å": 3.83}, "structure": {"free_layer": {"layer_group_in_its_standard_setting": "p4/nmm", "cell": {"a": 4.605, "b": 4.605, "gamma": 90.0}, "columns": ["element", "x", "y", "height_Å"], "atoms": [["Pb", 0.0, 0.0, -1.365], ["Pb", 0.5, 0.5, 1.365], ["Te", 0.5, 0.5, -1.631], ["Te", 0.0, 0.0, 1.631]], "relaxed_in": "r²SCAN+rVV10"}, "bulk_crystal": {"cell": {"a": 4.616, "c": 13.652}, "sites": [["Pb", "4e", 0, 0, 0.1415], ["Te", "4e", 0, 0, 0.3598]], "relaxed_in": "r²SCAN+rVV10", "starting_structure": "a calculated one from the Alexandria database"}}, "ground_state": {"method": "r²SCAN+rVV10", "program": "dft", "energy_above_hull_meV_per_atom": 105, "magnetic_order": "none"}, "notes_on_the_results": {"notes": ["By an estimate from runs of rigid layers, the crystal would gain 14.5 meV/Å² by sliding its layers to another stacking.", "Where the edges lie is less sure than the gap, since other valleys may come close.", "In HSE06, by the DFT code, at the same positions and without spin–orbit coupling, the layer's gap is 1.68 eV, direct or nearly so. The crystal's gap in HSE06 is 0.43 eV.", "In the DFT code's r²SCAN+rVV10, the layer's gap is 0.76 eV with spin–orbit coupling and 1.51 eV without.", "The remaining notes are on the crystal's structure and ground state.", "The crystal lies 105 meV per atom above another structure of this formula, a measured one (COD 9011358) in space group Fm-3m.", "Spin–orbit coupling takes the ground state's density of states at the Fermi level from 0.00 to 0.05 per eV per atom."]}, "run_times": {"this_property": ["r²SCAN+rVV10 single point, 25 runs (4 atoms): from 7 s (49 k-points, cell with vacuum) to 20 s (294 k-points) on 4 vCPUs (AMD EPYC), summing to 6.0 min.", "r²SCAN+rVV10 relaxation in a fixed cell, 3 runs (4 atoms, 49 k-points, cell with vacuum): from 11 s (2 steps) to 16 s (5 steps) on 4 vCPUs (AMD EPYC), summing to 39 s.", "r²SCAN+rVV10 single point with band energies, 6 runs (4 atoms, 25 k-points, cell with vacuum): from 12 s (bands at 65 k-points) to 16 s (bands at 73 k-points) on 4 vCPUs (AMD EPYC), summing to 86 s.", "HSE06 single point with band energies, 2 runs (4 atoms): 12 s (36 k-points, bands at 4 k-points) and 14 s (147 k-points, bands at 6 k-points) on 16 vCPUs (AMD EPYC).", "r²SCAN+rVV10+SOC single point with band energies (4 atoms, 18 k-points, bands at 13 k-points): 18 s on 4 vCPUs (AMD EPYC).", "r²SCAN+rVV10+SOC single point with band energies (4 atoms, 18 k-points, with a search for the band edges over many further k-points): 8 s on 16 vCPUs (AMD EPYC).", "Together these used 42 vCPU-minutes."]}}